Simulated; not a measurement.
{"formula": "MnPdTe4", "space_group": "C2/m", "property": "altermagnetism and spin splitting", "method": {"name": "r²SCAN+rVV10", "program": "dft", "known_error": "Its classing of a given order agreed with a second analysis for all 137 antiferromagnets in our tests, so it is as sure as the calculated order and structure."}, "notes": ["The values leave out spin–orbit coupling.", "The remaining notes are on the crystal's structure and ground state.", "r²SCAN+rVV10 can give a metal moments that are too large, or that the real one lacks, and can choose the wrong order."], "structure": {"cell": {"a": 13.082, "b": 3.99, "c": 6.973, "beta": 123.24}, "sites": [["Mn", "2a", 0, 0, 0], ["Pd", "2d", 0, 0.5, 0.5], ["Te", "4i", 0.1301, 0, 0.4663], ["Te", "4i", 0.3695, 0, 0.0357]], "relaxed_in": "r²SCAN+rVV10", "starting_structure": "a calculated one, made by putting other elements into a structure from the Materials Project or the Crystallography Open Database and relaxing it with the learned potential PET-OMat"}, "values": {"is_altermagnet": false, "largest_spin_moment_within_a_sphere_μB": 3.7}, "ground_state": {"method": "r²SCAN+rVV10", "program": "dft", "energy_above_hull_meV_per_atom": 24, "magnetic_order": "antiferromagnetic"}, "notes_on_the_results": {"notes": ["In the calculated order, spins are parallel out to 3.99 Å, and opposed in all of the Mn–Mn pairs at 6.74 Å and in none at 6.84 Å. The real crystal's pattern can be another.", "It isn't an altermagnet, since a translation takes one spin's atoms to the other's, which makes the two spins' bands the same at every k-point. None of the orders that were searched is one."]}}